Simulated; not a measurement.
{"formula": "La2Pd2O5", "space_group": "P4_2/m", "property": "point defect", "of": {"defect": "Zr on La's site"}, "method": {"name": "HSE06 supercell at one k-point, with the atoms held where r²SCAN left them after a search in PBEsol, and corrected for its size", "program": "VASP 6.6.1, with our DFT code for the band gap and the permittivities, and pydefect 0.10.1 for the correction", "known_error": "Twenty donors' levels were 0.13 eV from measured ones on average, but the eight deeper than 0.1 eV were 0.3 off and the worst 1.2."}, "notes": ["Charges from +2 to −1 were calculated, in a supercell of 72 atoms whose images lie 11.0 Å apart. There, at one mean-value k-point, away from Γ, VASP relaxed twelve defect structures with PBEsol, and then, with r²SCAN, the best at each charge that the defect held. A relaxation stops, often at its first step in the second functional, once it is predicted to gain under 4 meV more in the first or 8 meV in the second, and that gain is counted. One that runs out of steps may have up to 50 meV left. The size correction (after Kumagai and Oba) uses a static permittivity of 17.4 to 18.0 by axis.", "Only the nearest neighbours are listed, so longer bonds may be left out.", "In such a compound of Pd, HSE06's gap may be too wide as well as too narrow, and the levels' depths err with it.", "The remaining notes are on the crystal's structure and ground state.", "In our tests on compounds of Rh, Ir, Pd, Pt or Au with oxygen or a halogen, the gap in r²SCAN was typically 30 to 50% narrower than HSE06's, which may itself be too wide."], "caution": "Some of these results are doubtful; see the notes after them.", "structure": {"cell": {"a": 6.711, "c": 5.625}, "sites": [["La", "4j", 0.1078, 0.2632, 0], ["Pd", "4j", 0.4052, 0.6898, 0], ["O", "2e", 0, 0, 0.25], ["O", "8k", 0.2018, 0.5944, 0.2423]], "relaxed_in": "r²SCAN", "starting_structure": "a measured one from the Crystallography Open Database"}, "values": {"host_band_gap_eV": 2.87, "stable_charges": [1, 0], "further_charges_may_be_stable": true, "transition_levels": [{"charges": "+1/0", "above_valence_band_eV": 2.32, "below_conduction_band_eV": 0.55}]}, "ground_state": {"method": "r²SCAN", "program": "our DFT code", "energy_above_hull_meV_per_atom": 0, "magnetic_order": "none"}, "notes_on_the_results": {"notes": ["VASP then ran HSE06 on two of the defect's structures and on the perfect cell, with the atoms held. Those are the states that were stable in r²SCAN or might become so, with any other spin that lay lowest in PBEsol but that neither of the two could hold, and the hybrid hasn't tested any other charge. The valence-band top is the perfect cell's highest level, moved by r²SCAN's step from its k-point to the true top, and the gap of 2.9 eV is HSE06's by our DFT code.", "As the Fermi level rises through the gap, the defect's charge goes from +1 to 0. (+1/0) lies 2.32 eV above the valence-band top and 0.55 eV below the conduction-band bottom. No negative state was found to be stable in the gap (but no starting structure put a second electron into the first one's distortion).", "Counting from the valence-band top, the study from r²SCAN's energies, in the same gap, has (+1/0) at 2.55 eV. That study's energy at a charge of 0 isn't plain r²SCAN's, whose self-interaction tends to spread a carrier. The trapped electron's energy is taken from its orbital, as calculated in the same structure without that carrier. Not all of that study's levels are settled.", "At a charge of +1, it has 8 O at 2.04 to 2.70 Å, where La had 8 O at 2.37 to 2.68 Å. At a charge of 0, with one unpaired electron and 69% of the atoms' spin on one Pd, it has 8 O at 2.04 to 2.73 Å, where La had 8 O at 2.37 to 2.68 Å.", "With self-interaction taken out, the study in r²SCAN traps an electron 0.32 eV from the conduction-band bottom, at a charge of 0. Methods can differ by half an eV or more on such a carrier, even on one structure.", "Where Zr has a partly filled d or f shell, its levels are less sure, since its structures and spins come from semilocal functionals, and a hybrid too can misplace such a shell. At a charge of −1 the extra electrons spread widely from each of the search's usual starting structures that settled in PBEsol, whose conduction band lies too low. So four distorted starting structures were relaxed again at a k-point where that band lies 0.09 eV higher. None gave a settled structure with those electrons localised in the gap. A DX centre isn't ruled out."]}, "run_times": {"this_property": ["Our DFT code, r²SCAN single point (18 atoms, 36 k-points): 9 s on 4 vCPUs (AMD EPYC).", "Our DFT code, HSE06 single point with band energies (18 atoms, 54 k-points, bands at 2 k-points): 1.9 min on 16 vCPUs (AMD EPYC).", "Our DFT code, r²SCAN single point with band energies (18 atoms, 90 k-points, bands at 4 k-points): 11 s on 4 vCPUs (AMD EPYC).", "Our DFT code, r²SCAN DFPT Γ-point phonons, permittivity and Born charges with their ground state (18 atoms, 54 k-points, further k-points of its own for the field's response): 55 s on 16 vCPUs (AMD EPYC).", "pydefect, finite-size charge corrections, 19 runs: 2 to 4 s each on 4 vCPUs, summing to 46 s.", "Its runs, timed or not, include those on the perfect crystal, and the semilocal search for the defect's structures."]}}